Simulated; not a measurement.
{"formula": "ZrFe4B2", "space_group": "P4_2/mnm", "property": "plasma frequency and Fermi velocity", "method": {"name": "r²SCAN", "program": "The DFT code and BoltzTraP2 26.3.1", "known_error": "In our tests on 28 metals, its plasma frequencies missed the measured ones by 13% in the median and were mostly too high, most of all in the magnets Fe and FeSn, at 1.7 and 2.6 times the measured."}, "notes": ["BoltzTraP2 interpolated the bands from 2200 irreducible k-points. The sums over the Fermi surface are at 300 K, without spin–orbit coupling. The plasma frequency is Drude's, unscreened. All electrons are taken to have one mean free path λ, which isn't calculated. Correlations that make electrons heavier are left out.", "These are the figures of the magnetic order that is given, and can change much with that order.", "The remaining notes are on the crystal's structure and ground state.", "r²SCAN puts the magnetic metals Cr, Fe and Co too low in energy beside many of their compounds, so one that has been made can seem unstable, most of all where that element is among its competing phases.", "r²SCAN can give a metal moments that are too large, or that the real one lacks, and can choose the wrong order."], "structure": {"cell": {"a": 7.037, "c": 3.114}, "sites": [["Zr", "2a", 0, 0, 0], ["Fe", "8i", 0.1707, 0.5833, 0], ["B", "4f", 0.2867, 0.2867, 0]], "relaxed_in": "r²SCAN", "starting_structure": "a calculated one, made by putting other elements into a structure from the Materials Project or the Crystallography Open Database and relaxing it with the learned potential PET-OMat"}, "values": {"plasma_frequency_eV": 3.75, "rms_fermi_velocity_1e5_m_per_s": 3.33, "resistivity_times_mean_free_path_1e-16_ohm_m2": 12.8, "lowest_plasma_frequency_eV": 3.61, "highest_plasma_frequency_eV": 4.0, "resistivity_times_mean_free_path_along_best_axis_1e-16_ohm_m2": 12.5, "resistivity_times_mean_free_path_along_worst_axis_1e-16_ohm_m2": 13.0, "spin_polarisation_of_current_percent": 44}, "ground_state": {"method": "r²SCAN", "program": "dft", "energy_above_hull_meV_per_atom": 152, "magnetic_order": "ferromagnetic"}, "notes_on_the_results": {"notes": ["The plasma frequency is 3.61 eV in the ab plane and 4.00 along c, with a root mean square of 3.75.", "The resistivity times λ is 13.0 × 10⁻¹⁶ Ω m² in the ab plane and 12.5 along c, with a harmonic mean of 12.8.", "The mean plasma frequency is 3.18 eV for the majority spin and 1.98 eV for the minority spin, which add in squares. In these sums the two spins have 0.30 and 0.23 states per eV and atom, with root-mean-square velocities of 3.74 and 2.69 × 10⁵ m/s. With one relaxation time, the current's spin polarisation is 44%, in favour of the majority spin."]}, "run_times": {"this_property": ["r²SCAN single point with band energies, 16 runs (14 atoms, 550 k-points, spin-polarised): from 14 s (bands at 147 k-points) to 38 s (bands at 320 k-points) on 16 vCPUs (AMD EPYC), summing to 7.6 min.", "BoltzTraP2, band interpolation and Boltzmann transport, 5 runs (14 atoms, 18 bands): from 5 s (66 irreducible k-points) to 51 s (2,200 irreducible k-points) on 4 vCPUs (AMD EPYC), summing to 79 s.", "Together these used 2.1 vCPU-hours."]}}